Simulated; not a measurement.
{"reaction": "PEt3 + H2O → PEt2(OH) + C2H6", "what": "Exchange of Et in triethylphosphine with H2O, in the gas", "ligands": {"Et": "ethyl", "OH": "hydroxo"}, "about": "Each species is calculated as one uncharged molecule in vacuum, in its lowest form found, whatever its form in a real solid, liquid or vapour. Molecules are chosen to fill series, and some have never been made.", "series": ["Exchange of Et in MEt3 with H2O, in the gas", "Exchange of X in PX3 with H2O, in the gas", "Exchange of Et in PEt3 with a co-reactant, in the gas"], "method": {"program": "The DFT code, in Gaussian basis sets, with all electrons and scalar relativity (X2C).", "structures": "Shapes, conformers and spins were searched with the learned potential OrbMol-v2. The lowest few of each spin were then relaxed in PBE0-D3(BJ), which also gave the harmonic vibrations. That used x2c-TZVPPall on C and H, and the energies' basis on other atoms.", "energies": "Single points on those structures, each with a search for lower electronic states, in x2c-TZVPPall (quadruple zeta from K on) with added diffuse functions, and with no counterpoise correction. Open shells are unrestricted, and so is a singlet where that lowers it. Each species has the spin that is lowest in ωB97M-V, which is the main method. ωB97M(2) is a double hybrid.", "CCSD(T)": "On restricted Hartree–Fock orbitals, in x2c-TZVPPall, plus MP2's change on going to x2c-QZVPPall with added diffuse functions. Hf to Hg instead have cc-pwCVTZ-PP and cc-pwCVQZ-PP, with core potentials. The valence is correlated, with any shells just under it, and the rest is frozen. It isn't extrapolated to a complete basis.", "thermal_terms": "An ideal gas at 1 bar, of rigid rotors with PBE0-D3(BJ)'s unscaled harmonic vibrations. The entropy of modes under about 100 cm⁻¹ is damped by Grimme's formula. Only one conformer counts, so entropies and free energies of floppy molecules are rough. All the methods share these terms, and the spin–orbit shift.", "charges_and_bond_orders": "Intrinsic charges and spin populations come from the DFT code's own form of intrinsic atomic orbitals, and bond orders are Wiberg–Mayer indices in similar orbitals.", "spin_orbit_coupling": "Only degenerate radicals' first-order lowering is counted, from their PBE0 orbitals, or for a free atom from the DFT code's built-in PBE atom."}, "check_against_measurements": "This reaction counts as unchecked, as the check had too few cases like it. On 30 measured exchange enthalpies (nearly all the mean, per ligand, of replacing all of a centre's halides, methyls or hydrides with HF or water), ωB97M-V is off by a mean of 5 kJ/mol (11%), and passes the marks that were set beforehand.", "check_of_the_search": "Of 139 random reactions that were searched again, with 2.5 times the effort and other random starts, 0 of 263 species and 2 of 32 saddles came out over 4 kJ/mol lower. The largest fall in a barrier was 41 kJ/mol (13%). The reaction enthalpies moved by a mean of 0.1 kJ/mol (0.04%). That leaves out 1 whose repeat hadn't ended.", "products_less_reactants": {"enthalpy_at_298_K_kJ_per_mol": {"ωB97M-V": -40.8, "PBE0-D3(BJ)": -33.4, "r²SCAN-D4": -42.4, "ωB97M(2)": -39.1, "CCSD(T)": -35.3}, "agreement": "The 5 values agree on its sign. They span 9 kJ/mol, or 22% of ωB97M-V's.", "its_parts_kJ_per_mol": {"ωB97M-V electronic energy": -41.5, "spin–orbit shift": 0.0, "PBE0-D3(BJ) zero-point energy": 3.5, "heating to 298 K": -2.8}, "PBE0-D3(BJ)_entropy_at_298_K_J_per_mol_K": 8, "ωB97M-V_Gibbs_energy_at_1_bar_kJ_per_mol": {"298 K": -43, "500 K": -45, "700 K": -47}, "D3(BJ)_dispersion's_part_of_PBE0's_value_kJ_per_mol": 8.2}, "barrier": {"path": "One step, in the reactant's spin, in which one molecule of the co-reactant binds to the centre, and passes a hydrogen to the leaving ligand's donor atom. No other mechanism was searched, and one may be faster. Any complex of the two reactants isn't calculated here. Where a Lewis acid meets a base such as NH3 or H2O, the barrier from their complex can be higher by 100 kJ/mol or more.", "search": "It's the lowest found in 32 tries with the learned potential OrbMol-v2, refined in PBE0-D3(BJ). Only the potential's own saddle, which lies close by, was followed downhill to both sides.", "check_against_measurements": "This kind of step is unchecked, as the check had no such case. A check on 9 measured activation energies (of β-hydride elimination from alkyls of B, Al and Ga, and of the decay of SiH4, Si2H6 and GeH4) missed its marks, as only 5 gave a saddle in PBE0. With ωB97M-V added for such saddles, 9 of the same cases give one, and ωB97M-V is off by a mean of 10 kJ/mol (6.3%), and most on Si2H6, whose saddle lies under its products. Its changes between like molecules are 83% off, and too few are clear for a verdict.", "from_the_separate_reactants_to_the_saddle_without_tunnelling": {"enthalpy_at_298_K_kJ_per_mol": {"ωB97M-V": 303.7, "PBE0-D3(BJ)": 294.4, "r²SCAN-D4": 278.8, "ωB97M(2)": 309.2, "CCSD(T)": 312.6}, "agreement": "The 5 values agree on its sign. They span 34 kJ/mol, or 11% of ωB97M-V's.", "its_parts_kJ_per_mol": {"ωB97M-V electronic energy": 315.0, "spin–orbit shift": 0.0, "PBE0-D3(BJ) zero-point energy": -6.3, "heating to 298 K": -4.9}, "PBE0-D3(BJ)_entropy_at_298_K_J_per_mol_K": -147, "ωB97M-V_Gibbs_energy_at_1_bar_kJ_per_mol": {"298 K": 347, "500 K": 377, "700 K": 406}, "D3(BJ)_dispersion's_part_of_PBE0's_value_kJ_per_mol": -8.5}, "saddle_in_PBE0-D3(BJ)": {"imaginary_wavenumber_cm⁻¹": 1277, "breaking": [{"bond": "O–H", "length_Å": 1.348, "order": 0.27}, {"bond": "P–C", "length_Å": 2.419, "order": 0.31}], "forming": [{"bond": "C–H", "length_Å": 1.279, "order": 0.48}, {"bond": "P–O", "length_Å": 2.106, "order": 0.37}], "moving_hydrogen's_intrinsic_charge_e": 0.27, "centre's_intrinsic_charge_e": 0.73, "atoms_Å": "P 0.000 0.000 0.000; C 1.484 -0.649 -2.187; C 0.980 -1.323 -0.915; H 0.667 -0.311 -2.830; H 2.094 -1.338 -2.774; H 2.097 0.224 -1.954; H 0.383 -2.208 -1.147; H 1.832 -1.637 -0.311; C 1.517 -1.355 2.429; C 0.181 -1.633 1.775; H 2.275 -1.048 1.707; H 1.899 -2.238 2.948; H 1.429 -0.554 3.166; H -0.561 -1.928 2.530; H 0.202 -2.436 1.047; C -2.407 0.954 -1.145; C -1.556 -0.287 -0.942; H -2.703 1.371 -0.184; H -3.308 0.711 -1.712; H -1.862 1.721 -1.699; H -2.118 -1.050 -0.394; H -1.278 -0.732 -1.900; O -1.311 0.519 1.564; H -0.534 -0.579 1.659; H -0.893 1.276 1.981"}}, "rates": {"method": "Transition-state theory for this one path, with no tunnelling or recrossing, for a free precursor molecule in 100 Pa of the co-reactant. It's capped where the step or its reverse would outrun the collisions of hard spheres 5 Å across. Where the two bind by over about 90 kJ/mol, most of the precursor can be held as their complex, and reacts more slowly than this. It's the forward rate alone, in the high-pressure limit, so a small molecule at a reactor's pressure can be far slower, and a surface far faster. The rates aren't checked against measurements, and an error of 10 kJ/mol changes one 8-fold at 300 °C. The methods share their entropies, whose error can be tenfold too, and isn't in the spread.", "200 °C": {"log10_of_the_rate_per_s": {"ωB97M-V": -31.2, "PBE0-D3(BJ)": -30.2, "r²SCAN-D4": -28.4, "ωB97M(2)": -31.8, "CCSD(T)": -32.2}, "spread_across_methods_in_powers_of_ten": 3.7, "in_ωB97M-V": {"set_by": "the saddle", "ΔH_kJ_per_mol": 305, "log10_of_the_prefactor_of_exp(−ΔH/RT)_per_s": 2.4}}, "300 °C": {"log10_of_the_rate_per_s": {"ωB97M-V": -25.3, "PBE0-D3(BJ)": -24.4, "r²SCAN-D4": -23.0, "ωB97M(2)": -25.8, "CCSD(T)": -26.1}, "spread_across_methods_in_powers_of_ten": 3.1, "in_ωB97M-V": {"set_by": "the saddle", "ΔH_kJ_per_mol": 306, "log10_of_the_prefactor_of_exp(−ΔH/RT)_per_s": 2.6}}, "400 °C": {"log10_of_the_rate_per_s": {"ωB97M-V": -21.1, "PBE0-D3(BJ)": -20.3, "r²SCAN-D4": -19.1, "ωB97M(2)": -21.5, "CCSD(T)": -21.7}, "spread_across_methods_in_powers_of_ten": 2.6, "in_ωB97M-V": {"set_by": "the saddle", "ΔH_kJ_per_mol": 307, "log10_of_the_prefactor_of_exp(−ΔH/RT)_per_s": 2.7}}}, "species": [{"species": "PEt3", "name": "triethylphosphine", "formula": "C6H15P", "spin": "singlet", "starts_relaxed": {"by the learned potential": 32, "by DFT, until clearly higher": 3}, "in_PBE0-D3(BJ)": {"bonds_to_the_centre": [{"ligand": "Et", "count": 3, "distances_Å": {"P–C": 1.849}, "bond_order": 0.96, "relaxed_force_constant_N_per_m": 277, "ligand's_intrinsic_charge_e": -0.17}], "angles_degrees": {"C–P–C": [100]}, "centre's_charge_e": {"intrinsic": 0.52, "Bader": 1.49}, "dipole_moment_D": 1.33, "highest_filled_level_eV": -6.24, "orbital_gap_eV": 6.11, "zero_point_energy_kJ_per_mol": 522.0, "entropy_at_298_K_J_per_mol_K": 410, "strongest_harmonic_infrared_bands_[cm⁻¹,km/mol]": [[1494, 39], [3028, 74], [3047, 97], [3120, 114], [3124, 39]], "atoms_Å": "P 0.000 0.000 0.000; C 1.628 -0.401 -2.263; C 1.178 -1.050 -0.963; H 0.792 -0.248 -2.948; H 2.364 -1.021 -2.779; H 2.083 0.575 -2.077; H 0.724 -2.029 -1.152; H 2.044 -1.221 -0.318; C 0.795 -1.191 2.425; C -0.341 -1.140 1.415; H 1.710 -1.589 1.983; H 0.540 -1.829 3.274; H 1.022 -0.195 2.810; H -1.249 -0.773 1.901; H -0.568 -2.141 1.031; C -2.751 0.438 -0.415; C -1.536 -0.274 -0.992; H -3.007 0.058 0.576; H -3.627 0.301 -1.052; H -2.569 1.510 -0.320; H -1.722 -1.349 -1.088; H -1.331 0.104 -1.997"}}, {"species": "H2O", "name": "water", "formula": "H2O", "smiles": "O", "spin": "singlet"}, {"species": "PEt2(OH)", "name": "diethyl(hydroxy)phosphine", "formula": "C4H11OP", "spin": "singlet", "starts_relaxed": {"by the learned potential": 32, "by DFT, until clearly higher": 3}, "in_PBE0-D3(BJ)": {"bonds_to_the_centre": [{"ligand": "Et", "count": 2, "distances_Å": {"P–C": 1.835}, "bond_order": 0.95, "relaxed_force_constant_N_per_m": 283, "ligand's_intrinsic_charge_e": -0.19}, {"ligand": "OH", "count": 1, "distances_Å": {"P–O": 1.666}, "bond_order": 0.83, "relaxed_force_constant_N_per_m": 394, "ligand's_intrinsic_charge_e": -0.41}], "angles_degrees": {"C–P–C": [99], "C–P–O": [99]}, "centre's_charge_e": {"intrinsic": 0.78, "Bader": 1.77}, "dipole_moment_D": 0.28, "highest_filled_level_eV": -6.43, "orbital_gap_eV": 6.2, "zero_point_energy_kJ_per_mol": 386.1, "entropy_at_298_K_J_per_mol_K": 378, "strongest_harmonic_infrared_bands_[cm⁻¹,km/mol]": [[800, 113], [1083, 78], [3047, 66], [3123, 92], [3921, 116]], "atoms_Å": "P 0.000 0.000 0.000; C 0.861 -0.572 -2.598; C -0.110 -1.024 -1.519; H 0.681 0.466 -2.883; H 0.771 -1.187 -3.495; H 1.892 -0.648 -2.247; H -1.144 -0.947 -1.872; H 0.064 -2.070 -1.249; C -1.170 -0.457 2.498; C -1.140 -0.965 1.066; H -0.181 -0.530 2.955; H -1.861 -1.038 3.111; H -1.480 0.589 2.541; H -2.132 -0.890 0.608; H -0.844 -2.019 1.031; O 1.453 -0.562 0.592; H 2.024 0.176 0.803"}}, {"species": "C2H6", "name": "ethane", "formula": "C2H6", "smiles": "CC", "spin": "singlet"}], "run_times": ["search over shapes, conformers and spins, with the learned potential OrbMol-v2, 4 runs (3 to 22 atoms): 12 to 68 s each on 4 vCPUs (AMD EPYC, Intel Xeon).", "PBE0-D3(BJ) relaxations and vibrations, in the DFT code, 2 runs (17 to 22 atoms): 41 to 55 s each on 8 vCPUs (AMD EPYC).", "single points in four functionals, with PBE0's charges and bond orders, in the DFT code, 3 runs (17 to 25 atoms): 59 to 82 s each on 8 vCPUs (AMD EPYC).", "PBE0-D3(BJ) relaxations and vibrations, in the DFT code, 2 runs (3 to 8 atoms): 7 to 12 s each on 4 vCPUs (AMD EPYC).", "single points in four functionals, with PBE0's charges and bond orders, in the DFT code, 2 runs (3 to 8 atoms): 13 to 19 s each on 4 vCPUs (AMD EPYC).", "CCSD(T) in a triple-zeta basis, and MP2 in a quadruple-zeta one, in the DFT code, 2 runs (17 to 22 atoms): 56 to 223 s each on 16 vCPUs (AMD EPYC).", "CCSD(T) in a triple-zeta basis, and MP2 in a quadruple-zeta one, in the DFT code, 2 runs (3 to 8 atoms): 3 to 8 s each on 4 vCPUs (AMD EPYC).", "search for the saddle point, with the learned potential OrbMol-v2 (25 atoms): 573 s on 4 vCPUs (AMD EPYC).", "PBE0-D3(BJ) saddle search and vibrations, in the DFT code (25 atoms): 92 s on 8 vCPUs (AMD EPYC).", "CCSD(T) in a triple-zeta basis, and MP2 in a quadruple-zeta one, in the DFT code (25 atoms): 254 s on 32 vCPUs (AMD EPYC)."]}